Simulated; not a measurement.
{"formula": "K2CuNbS4", "space_group": "Fddd", "property": "lattice thermal conductivity", "of": {"temperature_K": 600}, "method": {"name": "the phonons' Boltzmann equation with three-phonon, four-phonon and isotope scattering, and wave-like tunnelling between branches, on forces from r²SCAN+rVV10", "program": "The DFT code, phono3py 4.13 and FourPhonon 1.3, with our own scripts for the force constants", "known_error": "In our tests near 300 K, some in PBEsol, crystals that were too anharmonic for this method or had imaginary modes came out at 0.3 to 4 times the measured value."}, "notes": ["Wavevectors q are in the reciprocal axes of the conventional cell.", "The remaining notes are on the crystal's structure and ground state.", "r²SCAN+rVV10 puts Cu's and Ag's filled d levels too high, so such a compound's gap is typically 0.6 to 1.1 eV too narrow, and can close."], "caution": "Some of these results are doubtful; see the notes after them.", "values": {"conductivity_W_per_m_K": null}, "structure": {"origin_choice": 2, "cell": {"a": 5.525, "b": 12.969, "c": 22.868}, "sites": [["K", "16g", 0.125, 0.125, 0.446], ["Cu", "8a", 0.125, 0.125, 0.125], ["Nb", "8b", 0.125, 0.125, 0.625], ["S", "32h", 0.1196, 0.2732, 0.9313]], "relaxed_in": "r²SCAN+rVV10", "starting_structure": "a measured one from the Crystallography Open Database"}, "ground_state": {"method": "r²SCAN+rVV10", "program": "dft", "energy_above_hull_meV_per_atom": 0, "magnetic_order": "none"}, "notes_on_the_results": {"notes": ["The conductivity isn't settled, since at 600 K the calculated widths of its phonons are on average 12.8% of their frequencies, and we trust this perturbation theory only up to 8%. Without four-phonon scattering, whose calculated rates are unsure once they are so high, the mean width would be 6.5%. The fitted force constants give no imaginary phonon.", "The solution itself came to 0.52 W/(m K), as a mean over directions. That and the figures below may be far off, and count as no values. In our tests, crystals that were too anharmonic mostly came out at 0.4 to 0.9 times their measured conductivities, but CuI at 4 times. The force constants were fitted to the forces in 86 randomly displaced supercells, with Born charges found by perturbation theory with r²SCAN.", "By direction, the solution came to 0.90 W/(m K) along a, 0.36 along b and 0.32 along c.", "The heat capacity is 1.58 MJ/(m³ K). In displacements as large as classical thermal motion's, the cubic forces are 28% of the harmonic ones. The strongest bonds set that figure, which says little of a loosely held atom. Over all the modes, most of which carry little heat, the phonons' widths are on average 12.8% of their frequencies, and would be 6.5% without four-phonon scattering. Four-phonon collisions make 28% of the scattering of those that carry the heat.", "Half of the heat is carried by phonons below 44 cm⁻¹, and nine tenths below 168, in a spectrum that reaches 464 and whose widest gap runs from 276 to 422. Half is carried by free paths of over 3.0 nm, in modes that hold 1.3% of the heat capacity. Half is carried by phonons that are faster than 2.1 km/s, and half by those that live longer than 1.3 ps. These medians follow whichever modes still carry the heat, so more scattering can raise them. Those figures are of the mean over directions. In the worst one, half of the heat is carried by modes that hold 0.11% of the heat capacity, and the carriers' velocities have a median component that way of 1.4 km/s, and their lifetimes a median of 3.6 ps. In the best, those are 1.8%, 2.3 km/s and 0.86 ps.", "By frequency, in steps of 20 cm⁻¹ from zero, the shares of the heat are 18, 26, 22, 6, 4, 3, 3, 6, 4 and 5%, with 3% above 200. By branch, counted from the lowest at each wavevector, the first 6 carry 13, 15, 12, 19, 7 and 2%, and the other 42 together 33%.", "These are the 8 modes with the largest shares of the heat on this mesh of 540 wavevectors, each with its number of equivalent wavevectors, its frequency, speed and lifetime, and their joint share: branch 3 at q = (0, 1/5, 0), ×2, 17 cm⁻¹, 3.3 km/s, 16 ps, 3.4%; branch 4 at q = (1/9, 0, 0), ×2, 37 cm⁻¹, 5.3 km/s, 3.6 ps, 2.8%; branch 4 at q = (1/9, 1/5, 1/3), ×8, 41 cm⁻¹, 4.6 km/s, 1.8 ps, 2.6%; branch 4 at q = (1/9, 0, 1/3), ×4, 39 cm⁻¹, 4.8 km/s, 2.7 ps, 2.6%; branch 4 at q = (1/9, 1/5, 0), ×4, 39 cm⁻¹, 5.0 km/s, 2.1 ps, 2.1%; branch 2 at q = (0, 1/5, 1/3), ×4, 15 cm⁻¹, 2.0 km/s, 15 ps, 2.0%; branch 3 at q = (0, 0, 1/3), ×2, 17 cm⁻¹, 3.5 km/s, 9.2 ps, 1.9%; branch 3 at q = (0, 1/5, 1/3), ×4, 22 cm⁻¹, 2.8 km/s, 6.3 ps, 1.7%. The modes nearest Γ also stand for the longer waves that the mesh misses, so their shares, and those of the lowest frequencies, depend on the mesh. The four-phonon rates are sampled at random, so the lifetime and share of a mode that is scattered mostly that way can be far off.", "It would be 31% higher without four-phonon scattering, the same with one isotope of each element, and the same by relaxation times. Tunnelling between modes gives 39% of it, or 0.21 W/(m K), which is left out of the shares of the heat above. Our own correction for the longest sound waves, which phono3py's mesh samples poorly, gives 7% of the conductivity. In grains of 100 nm, whose walls scatter every phonon, it is 0.50 W/(m K), or 96% as much. That includes 0.21 W/(m K) of tunnelling, which was calculated again with the walls' scattering added to the modes' widths. Of the heat in those grains, tunnelling aside, half is carried below 46 cm⁻¹ and nine tenths below 169, and the lowest three branches carry 37%. With tunnelling, the conductivity within such a grain is 0.87 W/(m K) along a, 0.33 along b and 0.30 along c. Tunnelling isn't calculated again for the mean values without four-phonon scattering and with one isotope of each element, but is held at 0.21 W/(m K).", "By the fitted force constants, the lowest optical mode at Γ is 31 cm⁻¹, moving the atoms mostly along a, with 38% of its kinetic energy on S, 28% on Nb, 20% on Cu and 13% on K; and the lowest mode of the waves that double the cell, at the zone-boundary point q = (0, 0, 1), is 17 cm⁻¹, with 37% of its kinetic energy on S, 26% on Nb, 19% on Cu and 18% on K. Under 40 cm⁻¹ the fit can be off by tens of cm⁻¹, and can hide a weak instability. A mode can be low because its atoms are heavy, so these shares needn't show which atom is held most loosely.", "At 600 K its phonons are strongly damped. Heat then also shifts their frequencies, which is left out, and can change the value by a third or more.", "A separate calculation of its harmonic spectrum, by frozen waves, found no imaginary mode at its own wavevectors."]}, "run_times": {"this_property": ["Drawing of randomly displaced supercells: 2 s on 4 vCPUs (AMD EPYC).", "r²SCAN+rVV10 single point, 90 runs: from 11 s (48 atoms, 6 k-points) to 43 s (80 atoms, 2×2×2 k-mesh) on 16 vCPUs, summing to 33 min.", "r²SCAN DFPT permittivity and Born charges with their ground state (16 atoms, 48 k-points, further k-points of its own for the field's response): 16 s on 16 vCPUs (Intel Xeon).", "phono3py and FourPhonon, phonon Boltzmann transport with three-phonon scattering and randomly sampled four-phonon processes, after a fit of force constants to given forces (16 atoms, 540 three-phonon q-points): 4.5 min on 16 vCPUs (Intel Xeon).", "Together these used 10 vCPU-hours."]}}